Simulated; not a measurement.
{"formula": "MgCoPt2", "space_group": "P4/mmm", "property": "electric field gradients and quadrupole couplings", "method": {"name": "r²SCAN", "program": "our DFT code", "known_error": "In our tests on 74 crystals, none a known magnet or with a U, 83 quadrupole couplings lay typically 10% from the measured ones, but small ones can be far off, and in four salts with nearly degenerate d orbitals Fe's Mössbauer splittings were mostly 1.6 to 3 times too large."}, "notes": ["The gradients are for atoms at rest. Vzz is the tensor's principal value of largest size. A coupling is the size of eQVzz/h, for the isotope's tabulated quadrupole moment Q (Stone, IAEA, INDC(NDS)-0833, 2021). The gradients are calculated with harder PAW data than usual, which can change the gradients at elements other than Pt by about a tenth.", "Spin–orbit coupling is left out, which can move the gradients at and beside Pt. In our tests it moved some heavy elements' by next to nothing, and Bi's in Bi₂Se₃ by over half.", "The gradient at Pt is what is left of large parts that cancel. In our repeats of gradients over 0.3 × 10²¹ V/m² that passed our other checks, our DFT code's and VASP's sizes differed by over a quarter at 3 of 36 sites of Pd and 12 of 55 of Pt.", "The gradients are those of the magnetic state, whose order, uneven filling of the orbitals or slight distortion can give a site a gradient or an asymmetry that the structure's symmetry forbids. Where it makes a site's atoms differ, the largest is given. An NQR line leaves out the hyperfine field of that order, which would split it.", "The remaining notes are on the crystal's structure and ground state.", "r²SCAN puts the magnetic metals Cr, Fe and Co too low in energy beside many of their compounds, so one that has been made can seem unstable, most of all where that element is among its competing phases.", "r²SCAN can give a metal moments that are too large, or that the real one lacks, and can choose the wrong order."], "caution": "Some of these results are doubtful; see the notes after them.", "structure": {"cell": {"a": 2.813, "c": 7.286}, "sites": [["Mg", "1a", 0, 0, 0], ["Co", "1b", 0, 0, 0.5], ["Pt", "2h", 0.5, 0.5, 0.2637]], "relaxed_in": "r²SCAN", "starting_structure": "a calculated one from the Alexandria database"}, "values": {"sites": {"Mg": {"Vzz_1e21_V_per_m2": -0.86, "asymmetry": 0.0, "isotope": "25Mg", "quadrupole_coupling_size_MHz": 4.12, "highest_NQR_line_MHz": 1.24}, "Co": {"Vzz_1e21_V_per_m2": -6.34, "asymmetry": 0.0, "isotope": "59Co", "quadrupole_coupling_size_MHz": 64.4, "highest_NQR_line_MHz": 13.8}}}, "ground_state": {"method": "r²SCAN", "program": "our DFT code", "energy_above_hull_meV_per_atom": 74, "magnetic_order": "ferromagnetic", "kind_of_order_is_decided_in_this_method": false}, "notes_on_the_results": {"notes": ["By Löwdin's projections, Pt's d orbitals hold 9.20 electrons, and dxy + dx²−y² − (dxz + dyz)/2 − dz² is −0.10, with z along the axis of Vzz. These counts move charge from anions to cations, so they compare only between sites with like neighbours, and to about 0.03 electron. A positive imbalance makes Vzz more positive, but uneven p orbitals, which aren't counted, often outweigh it.", "At Mg and Co, a coarser mesh of k-points may change the gradient by up to a quarter, or by 0.04 × 10²¹ V/m² where it is small.", "The remaining notes are on the crystal's structure and ground state.", "The magnetic order is undecided, since the lowest states are too close to rank with confidence."]}, "run_times": {"this_property": ["Our DFT code, r²SCAN single point with electric field gradients, 2 runs (4 atoms, spin-polarised, 800 eV cutoff): 66 s (6,776 k-points) and 1.8 min (17,248 k-points) on 16 vCPUs.", "Our DFT code, r²SCAN single point (4 atoms, 3,468 k-points, spin-polarised): 94 s on 4 vCPUs (Intel Xeon).", "Together these used 53 vCPU-minutes."]}}